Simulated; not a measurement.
{"formula": "Ir6In5B2", "space_group": "P-62m", "property": "relaxed structure and formation energy", "method": {"name": "r²SCAN", "program": "dft", "known_error": "On alloys and other crystals with few anions or none in our tests, it missed measured formation enthalpies by 0.05 eV per atom and volumes by 1.5% on average. Its competing phases and elements may have used any of our builds. Put on one zero, their energies agreed within 0.13 meV per atom in nine of ten, but about one magnetic run in fifty ended in another state."}, "notes": ["A learned potential took the relaxation's first steps, and DFT finished it. No distortion of lower symmetry was looked for, except any that an order of spins or orbitals brings, so the crystal may be unstable against one.", "The values with spin–orbit coupling rest on a further run, with no atom moved. All the others leave it out.", "The hull is built from a list of measured and predicted phases of these elements, in the same method. Most of those were relaxed by a learned potential and then loosely by DFT, which in a few left the potential's cell as it was.", "In our tests the cohesive energies of 22 transition metals missed by 0.4 eV per atom on average, and a compound carries its elements' errors in proportion.", "The states at the Fermi level are averaged over about 0.1 eV.", "A label such as In1 counts that element's sites, in the structure's order.", "Our list of phases has no other structure of this formula, so none was compared."], "values": {"formation_energy_eV_per_atom": -0.266, "energy_above_hull_meV_per_atom": 26, "cohesive_energy_eV_per_atom": 5.43, "band_gap_eV": 0.0, "states_at_fermi_level_per_eV_per_atom": 0.55, "unenhanced_sommerfeld_coefficient_mJ_per_K2_per_mol_of_atoms": 1.31, "density_g_per_cm3": 13.48, "volume_Å3_per_atom": 16.58, "magnetic_order": "none", "formation_energy_with_spin_orbit_eV_per_atom": -0.256, "band_gap_with_spin_orbit_eV": 0.0, "states_at_fermi_level_with_spin_orbit_per_eV_per_atom": 0.58, "dimensions_of_bonding": 3, "is_polar": false, "nearest_neighbours_Å": {"Ir–B": 2.16, "Ir–In": 2.69}, "neighbours": {"Ir": "2 B at 2.16 and 2.21 Å (80° apart), 5 In (1 at 2.69, 2 at 2.77 and 2 at 2.88 Å) and 4 Ir (1 at 2.73, 1 at 2.88 and 2 at 2.90 Å)", "In1": "6 Ir at 2.88 Å and 6 In at 3.46 Å", "In2": "6 Ir (2 at 2.69 and 4 at 2.77 Å), 1 B at 2.71 Å and 8 In (4 at 3.46 and 4 at 3.50 Å)", "B1": "6 Ir at 2.16 Å [BIr₆ trigonal prism]", "B2": "6 Ir at 2.21 Å and 3 In at 2.71 Å"}, "lowest_mixture_of_other_formulas": [{"formula": "Ir3In3B", "space_group": "P-62m", "share_of_atoms": 0.769, "formation_energy_eV_per_atom": -0.304, "structure_is_from": "our own calculations"}, {"formula": "Ir9In5B4", "space_group": "P-62m", "share_of_atoms": 0.198, "formation_energy_eV_per_atom": -0.293, "structure_is_from": "the Materials Project"}, {"formula": "Ir", "share_of_atoms": 0.033}], "energy_above_that_mixture_meV_per_atom": 26}, "structure": {"cell": {"a": 6.658, "c": 5.613}, "sites": [["Ir", "6i", 0.2512, 0, 0.2432], ["In", "2c", "1/3", "2/3", 0], ["In", "3g", 0.5931, 0, 0.5], ["B", "1a", 0, 0, 0], ["B", "1b", 0, 0, 0.5]], "relaxed_in": "r²SCAN", "before_relaxation": {"source": "a calculated one, made by putting other elements into a structure from the Materials Project or the Crystallography Open Database and relaxing it with the learned potential PET-OMat", "space_group": "P-62m", "cell": {"a": 6.748, "c": 5.603}, "sites": [["Ir", "6i", 0.2508, 0, 0.2433], ["In", "2c", "1/3", "2/3", 0], ["In", "3g", 0.592, 0, 0.5], ["B", "1a", 0, 0, 0], ["B", "1b", 0, 0, 0.5]]}}, "notes_on_the_results": {"notes": ["The formation energy is relative to fcc Ir, tetragonal In and α-rhombohedral B.", "No lower state came from starting with parallel spins."]}, "run_times": {"relaxation_and_ground_state": ["The learned potential PET-MAD, first guess at the structure, which DFT may not use (13 atoms): 11 s on 4 vCPUs (AMD EPYC).", "r²SCAN single point, 5 runs (13 atoms): from 10 s (189 k-points, light settings) to 23 s (189 k-points, spin-polarised, light settings) on 4 vCPUs (AMD EPYC), summing to 88 s.", "r²SCAN relaxation (13 atoms, 252 k-points, 5 steps): 10 s on 16 vCPUs (AMD EPYC).", "r²SCAN single point with band energies (13 atoms, 252 k-points, bands at 106 k-points): 15 s on 16 vCPUs (AMD EPYC).", "r²SCAN single point with density of states (13 atoms, 5×5×5 k-mesh, 10×10×10 k-mesh for the density of states): 28 s on 4 vCPUs (AMD EPYC).", "r²SCAN+SOC single point with density of states (13 atoms, 5×5×5 k-mesh, 10×10×10 k-mesh for the density of states): 32 s on 16 vCPUs (AMD EPYC).", "Together these used 24 vCPU-minutes."]}}